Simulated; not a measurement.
{"formula": "Hg3S2", "space_group": "Fdd2", "property": "relaxed structure and formation energy", "method": {"name": "r²SCAN+rVV10", "program": "dft"}, "notes": ["A learned potential took the relaxation's first steps, and DFT finished it. No distortion of lower symmetry was looked for, except any that an order of spins or orbitals brings, so the crystal may be unstable against one.", "The values with spin–orbit coupling rest on a further run, with no atom moved. All the others leave it out.", "The hull is built from a list of measured and predicted phases of these elements, in the same method. Most of those were relaxed by a learned potential and then loosely by DFT, which in a few left the potential's cell as it was.", "A label such as Hg1 counts that element's sites, in the structure's order.", "Our list of phases has no other structure of this formula, so none was compared.", "The gap in r²SCAN+rVV10 is typically 20 to 30% too narrow, by our tests."], "structure": {"cell": {"a": 12.245, "b": 12.781, "c": 6.795}, "sites": [["Hg", "8a", 0, 0, 0], ["Hg", "16b", 0.0523, 0.139, 0.4689], ["S", "16b", 0.0856, 0.2499, 0.839]], "relaxed_in": "r²SCAN+rVV10", "before_relaxation": {"source": "a calculated one from the Alexandria database", "space_group": "Fdd2", "cell": {"a": 12.814, "b": 14.26, "c": 6.728}, "sites": [["Hg", "8a", 0, 0, 0], ["Hg", "16b", 0.0443, 0.1382, 0.4579], ["S", "16b", 0.092, 0.2661, 0.8235]]}}, "values": {"formation_energy_eV_per_atom": -0.1, "energy_above_hull_meV_per_atom": 94, "cohesive_energy_eV_per_atom": 1.78, "band_gap_eV": 1.67, "gap_is_direct": true, "least_direct_gap_eV": 1.67, "density_g_per_cm3": 8.32, "volume_Å3_per_atom": 26.59, "magnetic_order": "none", "formation_energy_with_spin_orbit_eV_per_atom": -0.095, "band_gap_with_spin_orbit_eV": 1.61, "least_direct_gap_with_spin_orbit_eV": 1.61, "dimensions_of_bonding": 3, "is_polar": true, "nearest_neighbours_Å": {"Hg–S": 2.38, "Hg–Hg": 3.18}, "neighbours": {"Hg1": "2 Hg at 3.18 Å (124° apart)", "Hg2": "3 S (1 at 2.38, 1 at 2.39 and 1 at 2.92 Å, the nearest two 168° apart) and 1 Hg at 3.18 Å [HgS₃, with angles of 89, 97 and 168°; 1 more S at 3.30 Å]", "S": "3 Hg (1 at 2.38, 1 at 2.39 and 1 at 2.92 Å, the nearest two 95° apart)"}, "lowest_mixture_of_other_formulas": [{"formula": "HgS", "space_group": "P3_221", "share_of_atoms": 0.8, "formation_energy_eV_per_atom": -0.242, "structure_is_from": "the Materials Project"}, {"formula": "Hg", "share_of_atoms": 0.2}], "energy_above_that_mixture_meV_per_atom": 94}, "notes_on_the_results": {"notes": ["Through its 3 S, Hg2 shares corners with 6 Hg (Hg–S–Hg 95 to 121°).", "The formation energy is relative to solid Hg and orthorhombic S₈.", "No moments survive from a start with parallel spins.", "The band gap is direct, at a point near k = (0.05, 0, 0.77). Here k is in the reciprocal axes of the conventional cell."], "on_the_method": {"known_error": "On compounds with a large volume per atom in our tests, it missed measured formation enthalpies by 0.06 eV per atom and volumes by 1.7% on average. Its competing phases and elements may have used any of our builds. Put on one zero, their energies agreed within 0.13 meV per atom in nine of ten, but about one magnetic run in fifty ended in another state."}}, "run_times": {"relaxation_and_ground_state": ["The learned potential PET-MAD, first guess at the structure, which DFT may not use (10 atoms): 14 s on 4 vCPUs (AMD EPYC).", "r²SCAN+rVV10 single point, 2 runs (10 atoms): 9 s (3×3×3 k-mesh) and 23 s (32 k-points, spin-polarised) on 4 vCPUs (Intel Xeon).", "r²SCAN+rVV10 relaxation (10 atoms, 32 k-points, 7 steps): 27 s on 4 vCPUs (Intel Xeon).", "r²SCAN+rVV10 relaxation (10 atoms, 162 k-points, 2 steps): 11 s on 16 vCPUs (Intel Xeon).", "r²SCAN+rVV10 single point with band energies (10 atoms, 32 k-points, bands at 54 k-points): 15 s on 16 vCPUs (Intel Xeon).", "r²SCAN+rVV10 single point with band energies, 4 runs (10 atoms, 32 k-points): from 15 s (bands at 12 k-points) to 25 s (bands at 30 k-points) on 4 vCPUs (Intel Xeon), summing to 71 s.", "r²SCAN+rVV10+SOC single point with band energies (10 atoms, 3×3×3 k-mesh, bands at 13 k-points): 17 s on 16 vCPUs (Intel Xeon).", "Together these used 21 vCPU-minutes."]}}